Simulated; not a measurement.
{"formula": "Ag2ZnSnS4", "space_group": "I-42m", "property": "core-level binding energy in X-ray photoemission", "of": {"line": "S 2p3/2"}, "method": {"name": "HSE06 without the valence electrons' spin–orbit coupling, with a core electron taken out of one atom in a supercell of 64 atoms, and the valence electrons relaxed (ΔSCF)", "program": "dft", "known_error": "In our tests without moments, this calculation in HSE06 missed 25 measured lines of B to Ti by 0.45 eV on average, mostly on the low side."}, "notes": ["The hole leaves the supercell charged. The DFT code adds 0.26 eV for its periodic images, with the electrons' permittivity of 6.8 to 7.1 that it gives in r²SCAN.", "Counted from the valence band's top, an energy tells as much of that top as of the atom's charge, and a spectrum that is counted from the Fermi level would lie higher.", "The energies are the calculation's own, with no measured line to set their scale. In the supercell, the DFT code's search for a lower state of the electrons was off. Satellites, vibrations and surfaces are left out.", "The remaining notes are on the crystal's structure and ground state.", "A real form can lie above another if it is made at high pressure or temperature. DFT can also misrank two forms, as r²SCAN puts rutile above anatase, and hcp Co above bcc.", "r²SCAN puts Cu's and Ag's filled d levels too high, so such a compound's gap is typically 0.6 to 1.1 eV too narrow, and can close."], "caution": "The crystal's structure or ground state is in some doubt; see the notes after the results.", "structure": {"cell": {"a": 5.48, "c": 12.211}, "sites": [["Ag", "4d", 0, 0.5, 0.25], ["Zn", "2a", 0, 0, 0], ["Sn", "2b", 0, 0, 0.5], ["S", "8i", 0.2443, 0.2443, 0.1145]], "relaxed_in": "r²SCAN", "starting_structure": "a calculated one from the Materials Project"}, "values": {"binding_energy_from_the_valence_band_top_eV": 160.84, "counted_from": "the valence band's top"}, "ground_state": {"method": "r²SCAN", "program": "dft", "energy_above_hull_meV_per_atom": 20, "magnetic_order": "none"}, "notes_on_the_results": {"notes": ["The same calculation in plain r²SCAN gives 163.32 eV. Part of that difference is the core's own, and alike in all of the element's crystals.", "The remaining notes are on the crystal's structure and ground state.", "The crystal lies 20 meV per atom above another structure of this formula, one from Alexandria in space group I-4."]}, "run_times": {"this_property": ["HSE06 single point (8 atoms, 72 k-points): 28 s on 16 vCPUs (AMD EPYC).", "r²SCAN DFPT permittivity and Born charges with their ground state (8 atoms, 200 k-points, 960-point non-uniform k-mesh for the field's response in a reduced basis): 9.3 min on 16 vCPUs (AMD EPYC).", "pydefect, image-charge correction: 2 s on 4 vCPUs (Intel Xeon).", "HSE06 ΔSCF core-level binding energy from a ground state and a spin-polarised core-hole run (64 atoms, 9 k-points): 35 min on 32 vCPUs (Intel Xeon).", "r²SCAN single point (8 atoms, 72 k-points): 3 s on 4 vCPUs (AMD EPYC).", "r²SCAN ΔSCF core-level binding energy from a ground state and a spin-polarised core-hole run (64 atoms, 9 k-points): 83 s on 16 vCPUs (AMD EPYC).", "Together these used 22 vCPU-hours."]}}